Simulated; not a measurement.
{"formula": "B4CO4", "space_group": "I-4", "property": "infrared spectrum", "method": {"name": "r²SCAN, from the harmonic vibrations at Γ and the Born charges", "program": "dft", "known_error": "In our tests of r²SCAN on 200 measured infrared and Raman lines of 41 crystals, half of the frequencies were within 1.6% and nine in ten within 7%, soft ones worst, but no intensity was compared with a measurement."}, "notes": ["By symmetry, the optical modes are 6A, seen in Raman spectra alone; and 6B + 6E, seen in both Raman and infrared spectra.", "Only a few kinds of bond are examined in naming a mode's motion, so it may also stretch others.", "The lines are at their harmonic, transverse frequencies. Stability away from Γ wasn't calculated. Intensities are areas, averaged over directions and for a mole of the formula as it's written. A relative one has the largest as 100, and is null where symmetry forbids the line. Brackets give the direction of the field that is absorbed. Only the main shares of the kinetic energy are given.", "The remaining notes are on the crystal's structure and ground state.", "The gap in r²SCAN is typically 20 to 30% too narrow, by our tests."], "caution": "Some of these results are doubtful; see the notes after them.", "values": {"infrared_active_lines": 12, "strongest_line_cm-1": 1174, "its_intensity_km_per_mol": 1732, "total_intensity_km_per_mol": 9004, "highest_polar_longitudinal_frequency_cm-1": 1320, "lines": [{"frequency_cm-1": 487, "symmetry": "A", "relative_intensity": null, "raman_active": true, "kinetic_energy": "O 72%, B 28%"}, {"frequency_cm-1": 496, "symmetry": "B (∥ c)", "relative_intensity": 4, "raman_active": true, "kinetic_energy": "O 95%"}, {"frequency_cm-1": 537, "symmetry": "E (⊥ c)", "relative_intensity": 19, "raman_active": true, "kinetic_energy": "O 78%"}, {"frequency_cm-1": 539, "symmetry": "A", "relative_intensity": null, "raman_active": true, "kinetic_energy": "B 68%, O 32%", "motion": "stretches B–O"}, {"frequency_cm-1": 663, "symmetry": "B (∥ c)", "relative_intensity": 35, "raman_active": true, "kinetic_energy": "B 72%, O 28%", "motion": "stretches B–O"}, {"frequency_cm-1": 664, "symmetry": "E (⊥ c)", "relative_intensity": 70, "raman_active": true, "kinetic_energy": "B 49%, O 48%"}, {"frequency_cm-1": 696, "symmetry": "A", "relative_intensity": null, "raman_active": true, "kinetic_energy": "O 97%"}, {"frequency_cm-1": 758, "symmetry": "E (⊥ c)", "relative_intensity": 89, "raman_active": true, "kinetic_energy": "O 57%, B 42%", "motion": "stretches B–O"}, {"frequency_cm-1": 759, "symmetry": "A", "relative_intensity": null, "raman_active": true, "kinetic_energy": "B 53%, O 47%"}, {"frequency_cm-1": 763, "symmetry": "B (∥ c)", "relative_intensity": 74, "raman_active": true, "kinetic_energy": "O 55%, B 34%"}, {"frequency_cm-1": 814, "symmetry": "A", "relative_intensity": null, "raman_active": true, "kinetic_energy": "B 53%, O 47%", "motion": "stretches B–O"}, {"frequency_cm-1": 852, "symmetry": "B (∥ c)", "relative_intensity": 1, "raman_active": true, "kinetic_energy": "O 55%, B 32%", "motion": "stretches B–O"}, {"frequency_cm-1": 869, "symmetry": "E (⊥ c)", "relative_intensity": 18, "raman_active": true, "kinetic_energy": "B 60%, O 29%"}, {"frequency_cm-1": 965, "symmetry": "E (⊥ c)", "relative_intensity": 50, "raman_active": true, "kinetic_energy": "B 55%, O 32%", "motion": "stretches B–O"}, {"frequency_cm-1": 1019, "symmetry": "B (∥ c)", "relative_intensity": 15, "raman_active": true, "kinetic_energy": "B 82%", "motion": "stretches B–O"}, {"frequency_cm-1": 1083, "symmetry": "A", "relative_intensity": null, "raman_active": true, "kinetic_energy": "B 95%"}, {"frequency_cm-1": 1173, "symmetry": "B (∥ c)", "relative_intensity": 46, "raman_active": true, "kinetic_energy": "C 59%, B 40%", "motion": "stretches B–C"}, {"frequency_cm-1": 1174, "symmetry": "E (⊥ c)", "relative_intensity": 100, "raman_active": true, "kinetic_energy": "C 54%, B 44%", "motion": "stretches B–C"}]}, "structure": {"cell": {"a": 5.7, "c": 3.69}, "sites": [["B", "8g", 0.1027, 0.1958, 0.2498], ["C", "2a", 0, 0, 0], ["O", "8g", 0.1113, 0.7163, 0.4609]], "relaxed_in": "r²SCAN", "starting_structure": "a calculated one from the Open Quantum Materials Database"}, "ground_state": {"method": "r²SCAN", "program": "dft", "energy_above_hull_meV_per_atom": 77, "magnetic_order": "none"}, "notes_on_the_results": {"notes": ["The second strongest line, at 758 cm⁻¹, is 89% as strong as the strongest, so a small error could make them change places.", "The Born charges, as means over directions and each element's atoms, are 2.26 for B, −1.64 for C and −1.85 for O. A line's dipole needn't follow from the mean Born charges, since their principal values run from −2.37 to −1.08 for O."]}, "run_times": {"this_property": ["r²SCAN DFPT Γ-point phonons, permittivity and Born charges with their ground state (9 atoms, 160 k-points, further k-points of its own for the field's response): 17 s on 16 vCPUs (Intel Xeon)."]}}